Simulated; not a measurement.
{"material": "Al0.67Sc0.33N with Ti on 2.08% of the cation sites and C on 2.08% of the anion sites, stress-free", "wanted": "its permittivity, stiffness and piezoelectric constants", "series": ["Wurtzites with 1 Ti on cation sites and 1 C on anion sites, in a cell of 48 formula units, stress-free: the host changes", "Al0.67Sc0.33N with 1 X on cation sites and 1 C on anion sites, in a cell of 48 formula units, stress-free: the element X changes", "Al0.67Sc0.33N with n Ti on cation sites and n C on anion sites, in a cell of 48 formula units, stress-free: the number n changes"], "method": "Plane-wave PAW DFT in our DFT code, at 0 K, in a neutral periodic cell of 48 formula units, Al31Sc16TiCN47, with a smooth cutoff centred at 570 eV (510 in HSE06). Structures were searched with the learned potential PET-MAD, and relaxed on the forces of r²SCAN+rVV10. The cations are in one fixed quasi-random arrangement. Vacancies and guest anions are on the lowest sites that a search of the stress-free phase found. The cell's a and c are relaxed, and it keeps its hexagonal shape. Values in r²SCAN, PBEsol, LDA and HSE06 are each relaxed again in that functional, on its own lattice. Gaps are between the last filled and the first empty level on four k-points that include Γ, after a search for lower electronic states. Optical permittivities and Born charges are by perturbation theory, on k-points that our DFT code refines. The ions' harmonic response, the stiffness and the Berry phases are by finite differences on the k-point (¼, ¼, ¼), and in HSE06 on those four points.", "definitions": "Permittivities are relative and at fixed strain, stiffnesses are at fixed field, and piezoelectric constants are the proper ones. All are those of one domain, with no part from moving walls, hopping defects or a change of phase. Axis 3 is c, from a cation to the anion that it bonds along c, and the tensors are averaged about it. d33f = e33/C33 and e31f = e31 − e33·C13/C33 are a clamped film's, kt² = e33²/(e33² + ε₀·ε33·C33), and the sound speed is the longitudinal one at open circuit. The effective polar frequency is that at which one vibration with all the Born charges' strength would give the ions' part of the permittivity. The shifts are means along axis 3, for a field or a strain along it, and linearity is tested only there. Coordinations are Hoppe's effective ones.", "known_errors": ["Mean errors of r²SCAN+rVV10 against measurements at room temperature, with marks that were set beforehand: undoped wurtzites' stiffness, 5% on 15 values (mark 10%); undoped wurtzites' piezoelectric constants, 17% on 6 values (mark 20%); undoped wurtzites' static permittivity, 8% on 5 values (mark 15%); AlScN's stiffness, 5% on 14 values (mark 10%) and 8% on 6 changes with doping (mark 50%); AlScN's piezoelectric constants e, 10% on 11 values (mark 20%) and 22% on 2 changes with doping (mark 50%); AlScN's piezoelectric constants d, 13% on 7 values (mark 30%); d33 in wurtzite alloys other than AlScN, 57% on 4 values (mark 30%), which misses; their gain in d33, 37% on 6 changes with doping (mark 50%); AlN alloys' coupling, 36% on 7 values (mark 30%) and 65% on 2 changes with doping (mark 50%), which misses; AlN alloys' sound speed, 6% on 5 values (mark 7%) and 20% on 3 changes with doping (mark 50%); AlN alloys' static permittivity, 19% on 8 values (mark 20%); wurtzites' optical permittivity, 12% on 11 values (mark 10%) and 37% on 5 changes with doping (mark 50%), which misses.", "For AlN and its alloys alone, the sizes were off by these amounts: static permittivity −35 to +15% (9 values); constants e −13 to +24% (14 values); constants d −22 to +28% (9 values); coupling −4 to +94% (7 values); stiffness −16 to +14% (19 values); optical permittivity −6 to −3% (3 values).", "Most alloys' measured values are films' or resonators', and laboratories differ by up to about half, so that error may not all be the method's. Strained films, GaN's piezoelectric constants and hosts other than AlN, GaN and ZnO weren't checked against measurements.", "Against denser k-meshes, in three alloys, the semilocal permittivities, stiffnesses and e33 moved by 0.2% at most, and the shears' e by under 2%.", "In 8 polar cells VASP, along our DFT code's patterns of shifts, differed on average by 12.6% in the ions' part of ε33, 1.2% in e33 and 0.3% in C33.", "In 12 nitride alloys, the standard deviation between two or three quasi-random arrangements was 0 to 8% in e33, 1 to 12% in d33f and 0 to 5% in ε33."], "phases": {"wurtzite": {"static_permittivity_33": {"r²SCAN+rVV10": 13.48, "r²SCAN": 13.43, "PBEsol": 14.55, "LDA": 14.41, "HSE06": 13.31}, "static_permittivity_11": {"r²SCAN+rVV10": 9.66, "r²SCAN": 9.7, "PBEsol": 10.24, "LDA": 10.06, "HSE06": 9.46}, "optical_permittivity_33": {"r²SCAN+rVV10": 5.36, "r²SCAN": 5.33, "PBEsol": 5.89, "LDA": 5.84, "HSE06": 5.08}, "optical_permittivity_11": {"r²SCAN+rVV10": 5.12, "r²SCAN": 5.1, "PBEsol": 5.57, "LDA": 5.53, "HSE06": 4.87}, "e33_C_per_m2": {"r²SCAN+rVV10": 2.62, "r²SCAN": 2.51, "PBEsol": 2.81, "LDA": 2.98, "HSE06": 2.63}, "e31_C_per_m2": {"r²SCAN+rVV10": -0.76, "r²SCAN": -0.72, "PBEsol": -0.79, "LDA": -0.83, "HSE06": -0.74}, "e15_C_per_m2": {"r²SCAN+rVV10": -0.23, "r²SCAN": -0.21, "PBEsol": -0.23, "LDA": -0.24, "HSE06": -0.22}, "d33_pm_per_V": {"r²SCAN+rVV10": 24.8, "r²SCAN": 22.4, "PBEsol": 33.5, "LDA": 37.3, "HSE06": 24.9}, "d31_pm_per_V": {"r²SCAN+rVV10": -8.8, "r²SCAN": -8.0, "PBEsol": -11.8, "LDA": -13.0, "HSE06": -8.8}, "d15_pm_per_V": {"r²SCAN+rVV10": -2.1, "r²SCAN": -2.1, "PBEsol": -2.3, "LDA": -2.3, "HSE06": -2.0}, "d33f_pm_per_V": {"r²SCAN+rVV10": 12.99, "r²SCAN": 12.18, "PBEsol": 15.84, "LDA": 16.66, "HSE06": 13.09}, "e31f_C_per_m2": {"r²SCAN+rVV10": -2.51, "r²SCAN": -2.33, "PBEsol": -2.9, "LDA": -3.2, "HSE06": -2.5}, "thickness_coupling_kt2_percent": {"r²SCAN+rVV10": 22.2, "r²SCAN": 20.4, "PBEsol": 25.7, "LDA": 28.0, "HSE06": 22.6}, "C33_GPa": {"r²SCAN+rVV10": 202, "r²SCAN": 206, "PBEsol": 177, "LDA": 179, "HSE06": 201}, "C11_GPa": {"r²SCAN+rVV10": 312, "r²SCAN": 311, "PBEsol": 295, "LDA": 310, "HSE06": 314}, "C12_GPa": {"r²SCAN+rVV10": 153, "r²SCAN": 148, "PBEsol": 151, "LDA": 161, "HSE06": 151}, "C13_GPa": {"r²SCAN+rVV10": 135, "r²SCAN": 132, "PBEsol": 133, "LDA": 142, "HSE06": 134}, "C44_GPa": {"r²SCAN+rVV10": 105, "r²SCAN": 104, "PBEsol": 99, "LDA": 105, "HSE06": 107}, "sound_speed_along_c_km_per_s": {"r²SCAN+rVV10": 8.73, "r²SCAN": 8.74, "PBEsol": 8.37, "LDA": 8.43, "HSE06": 8.73}, "gap_eV": {"r²SCAN+rVV10": 3.14, "r²SCAN": 3.16, "PBEsol": 2.75, "LDA": 2.71, "HSE06": 3.94}, "lattice_constants_A": {"r²SCAN+rVV10": [3.273, 4.981], "r²SCAN": [3.274, 5.002], "PBEsol": [3.28, 4.955], "LDA": [3.258, 4.897], "HSE06": [3.274, 4.982]}, "what_explains_them_in_r²SCAN+rVV10": {"c_over_a": 1.522, "mean_u": 0.3972, "least_and_most_buckling_of_a_column_A": [0.3, 0.61], "volume_per_cation_site_A3": 23.1, "density_g_per_cm3": 3.405, "by_element": {"Al": {"coordination": 4.0, "bond_A": 1.909, "bader_charge_e": 2.49, "born_charge_11_33_e": [2.66, 2.79], "shift_against_N_pm_per_MV_per_cm": 0.27, "shift_against_N_pm_per_percent_of_strain": 1.08}, "Sc": {"coordination": 4.0, "bond_A": 2.079, "bader_charge_e": 1.88, "born_charge_11_33_e": [3.0, 3.26], "shift_against_N_pm_per_MV_per_cm": 0.47, "shift_against_N_pm_per_percent_of_strain": 2.32}, "Ti": {"coordination": 4.0, "bond_A": 1.939, "bader_charge_e": 1.91, "born_charge_11_33_e": [3.15, 2.88], "shift_against_N_pm_per_MV_per_cm": 0.28, "shift_against_N_pm_per_percent_of_strain": 1.73}, "N": {"coordination": 3.8, "bond_A": 1.947, "bader_charge_e": -2.28, "born_charge_11_33_e": [-2.78, -2.94]}, "C": {"coordination": 3.6, "bond_A": 2.022, "bader_charge_e": -2.21, "born_charge_11_33_e": [-3.05, -2.96], "shift_against_N_pm_per_MV_per_cm": -0.11, "shift_against_N_pm_per_percent_of_strain": 0.15}}, "largest_shear_stress_that_the_held_shape_leaves_GPa": 0.6, "vacancies'_and_guest_anions'_sites": [{"what": "C", "bonded_sites": ["Al", "Sc", "Sc", "Ti"], "nearest_dopant_A": 2.0}], "effective_polar_frequency_11_33_per_cm": [614, 485], "ions'_part_of_the_permittivity_33": {"linear": 8.12, "between fields of ±1 MV/cm": 8.11}, "with_the_ions_clamped": {"e33_C_per_m2": -0.5, "C33_GPa": 358}, "ions'_part_of_e33_C_per_m2": {"linear": 3.13, "between strains of ±0.5%": 3.13}}}}, "changes": {"from": "AlN with Sc on 33.3% of the cation sites, stress-free", "the wurtzite phase's static permittivity along c": {"r²SCAN+rVV10": 0.55, "r²SCAN": 0.54, "PBEsol": 0.64, "LDA": 0.65, "HSE06": 0.53, "methods_agree_on_the_sign": "yes"}, "the wurtzite phase's e33, in C/m²": {"r²SCAN+rVV10": 0.1, "r²SCAN": 0.1, "PBEsol": 0.12, "LDA": 0.13, "HSE06": 0.1, "methods_agree_on_the_sign": "yes"}, "the wurtzite phase's d33 with its plane clamped, in pm/V": {"r²SCAN+rVV10": 0.93, "r²SCAN": 0.86, "PBEsol": 1.32, "LDA": 1.37, "HSE06": 0.92, "methods_agree_on_the_sign": "yes"}, "the wurtzite phase's thickness coupling kt², in %": {"r²SCAN+rVV10": 1.2, "r²SCAN": 1.1, "PBEsol": 1.7, "LDA": 1.6, "HSE06": 1.2, "methods_agree_on_the_sign": "yes"}, "the wurtzite phase's C33, in GPa": {"r²SCAN+rVV10": -7, "r²SCAN": -7, "PBEsol": -8, "LDA": -8, "HSE06": -7, "methods_agree_on_the_sign": "yes"}}, "r²SCAN+rVV10_structure_of_the_wurtzite_phase": {"cell_A": [[9.818, 0.0, 0.0], [0.0, 11.337, 0.0], [0.0, 0.0, 9.963]], "fractional_positions": {"Al": "0.9996 0.0105 0.0020; 0.1659 0.2437 0.0016; 0.9972 0.1616 0.2527; 0.9940 0.0080 0.5051; 0.1529 0.2536 0.5028; 0.9946 0.1699 0.7534; 0.1632 0.4122 0.7548; 0.1584 0.9281 0.2577; 0.9904 0.4939 0.5126; 0.9956 0.6691 0.7458; 0.1597 0.9213 0.7500; 0.3334 0.1697 0.2624; 0.5067 0.4072 0.2602; 0.5106 0.2484 0.5009; 0.3396 0.4953 0.0068; 0.5023 0.7468 0.9978; 0.5099 0.9198 0.2590; 0.5141 0.7508 0.5071; 0.5057 0.9125 0.7470; 0.8325 0.2458 0.0001; 0.6696 0.1607 0.2588; 0.6743 0.9983 0.5053; 0.8324 0.2484 0.5057; 0.6743 0.1639 0.7483; 0.8296 0.4124 0.7519; 0.6597 0.4973 0.9989; 0.8373 0.9236 0.2588; 0.6763 0.5020 0.5064; 0.8282 0.7521 0.5091; 0.6726 0.6676 0.7533; 0.8393 0.9227 0.7478", "Sc": "0.1605 0.4101 0.2382; 0.9958 0.4959 0.9794; 0.1626 0.7553 0.9982; 0.1599 0.7559 0.4872; 0.3337 0.9982 0.0044; 0.5017 0.2525 0.0007; 0.3382 0.0000 0.4856; 0.3291 0.1648 0.7350; 0.5050 0.4174 0.7389; 0.3426 0.6688 0.2427; 0.3308 0.4939 0.4873; 0.3334 0.6685 0.7440; 0.6699 0.9996 0.9955; 0.8274 0.4093 0.2477; 0.8327 0.7571 0.9892; 0.6670 0.6678 0.2457", "Ti": "0.9898 0.6677 0.2562", "N": "0.9967 0.0040 0.1946; 0.1652 0.2308 0.1936; 0.9933 0.1684 0.4443; 0.1432 0.4126 0.4461; 0.9991 0.0081 0.6943; 0.1467 0.2559 0.6925; 0.9990 0.1729 0.9447; 0.1809 0.4071 0.9529; 0.9908 0.5090 0.1872; 0.9793 0.6559 0.4552; 0.1501 0.9333 0.4456; 0.9972 0.4982 0.7103; 0.1521 0.7582 0.7035; 0.9976 0.6673 0.9335; 0.1541 0.9304 0.9408; 0.3383 0.0034 0.2258; 0.5032 0.2435 0.2138; 0.3306 0.1866 0.4574; 0.5208 0.4111 0.4539; 0.3345 0.9834 0.6978; 0.5158 0.2406 0.6913; 0.3255 0.1695 0.9434; 0.4984 0.4255 0.9451; 0.3471 0.4857 0.2058; 0.5066 0.7686 0.1859; 0.3499 0.6752 0.4579; 0.5225 0.9095 0.4479; 0.3177 0.4920 0.6936; 0.5183 0.7520 0.6956; 0.3414 0.6584 0.9631; 0.5010 0.9029 0.9354; 0.6708 0.0010 0.2070; 0.8324 0.2333 0.1914; 0.6718 0.1622 0.4500; 0.8317 0.4121 0.4583; 0.6712 0.9995 0.6983; 0.8332 0.2494 0.6958; 0.6763 0.1707 0.9367; 0.8146 0.4064 0.9448; 0.6532 0.4917 0.1894; 0.8394 0.7647 0.2001; 0.6716 0.6651 0.4547; 0.8371 0.9170 0.4520; 0.6838 0.5091 0.6950; 0.8332 0.7555 0.7028; 0.6586 0.6586 0.9466; 0.8488 0.9298 0.9353", "C": "0.1529 0.7567 0.2213"}}, "run_times": ["one phase's search with PET-MAD, and its r²SCAN+rVV10 relaxations in our DFT code, 2 runs (96 atoms): 1,138 to 3,354 s each on 8 vCPUs (Intel Xeon).", "r²SCAN+rVV10 relaxations and responses to fields and strains, for 1 phase, in our DFT code (96 atoms): 1,772 s on 16 vCPUs (Intel Xeon).", "the phases relaxed again in r²SCAN, in our DFT code, with steps from PET-MAD (96 atoms): 45 s on 8 vCPUs (AMD EPYC).", "r²SCAN relaxations and responses to fields and strains, for 1 phase, in our DFT code (96 atoms): 507 s on 16 vCPUs (AMD EPYC).", "the phases relaxed again in PBEsol, in our DFT code, with steps from PET-MAD (96 atoms): 38 s on 8 vCPUs (AMD EPYC).", "PBEsol relaxations and responses to fields and strains, for 1 phase, in our DFT code (96 atoms): 718 s on 16 vCPUs (AMD EPYC).", "the phases relaxed again in LDA, in our DFT code, with steps from PET-MAD (96 atoms): 35 s on 8 vCPUs (AMD EPYC).", "LDA relaxations and responses to fields and strains, for 1 phase, in our DFT code (96 atoms): 674 s on 16 vCPUs (AMD EPYC).", "HSE06 relaxations and responses to fields and strains, for 1 phase, in our DFT code (96 atoms): 5,472 s on 16 vCPUs (Intel Xeon)."]}